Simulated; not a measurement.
{"conductor": "Rh (fcc)", "boundary": "Σ3 (552)/(112)[1-10] asymmetric tilt boundary", "disorientation_deg": 60.0, "series": ["The resistance of grain boundaries in Rh (fcc): the misorientation of the (111) twin, on other planes through [1-10]", "The resistance of the Σ3 (552)/(112)[1-10] asymmetric tilt boundary in cubic conductors"], "method": "Landauer transmission at zero bias between two semi-infinite perfect crystals, from plane-wave PAW DFT in our DFT code, in r²SCAN, PBEsol and LAK (the meta-GGA of Lebeda, Aschebrock and Kümmel), all on one structure. The junction's potential comes from a slab of 203 atoms, with about 15 Å or more of each crystal, k-points that span 38 Å or more, a Gaussian smearing of 0.1 eV and no search for lower electronic states. Each crystal's potential comes from a bulk run of its own. The plane waves fade out smoothly around 450 eV in r²SCAN, 360 eV in PBEsol and 570 eV in LAK. The conductance per area, G, is averaged over the electrons' energies at 300 K, with the atoms at rest, and is summed over 234 inequivalent k-points in r²SCAN, which the program refined. With G₁ and G₂ the perfect crystals' ballistic conductances, the specific resistance is 1/G − (1/G₁ + 1/G₂)/2, a formula that takes the arriving electrons' directions to be randomised. 1 fΩ m² is 10⁻¹⁵ Ω m². In r²SCAN, PBEsol and LAK we left out the program's second self-consistent run, at 300 K and on refined k-points.", "structure_found_by": "The clean boundary is flat, ordered and at 0 K. 830 trials on interatomic potentials, ranked by the learned potential PET-MAD, proposed its forms. r²SCAN relaxed the best in a periodic bicrystal, whose boundaries are about 16 Å apart, and this is the lowest that ended soundly, or the simplest that ties with it. It was then set between two perfect crystals at r²SCAN's lattice, which were held at the offset of that bicrystal's grains, and r²SCAN relaxed the 23 Å between them again, in a slab with about 7 Å or more of each.", "tests": "On 15 ordered grain boundaries in 11 conductors, 25 Å of each crystal in the slab changed the resistance by at most 0.5%. Relaxing a region about 10 Å thicker around each of those boundaries changed its resistance by at most 2%. As a second code, SIESTA with TBtrans repeated 200 of our smaller ordered boundaries in PBEsol, on the same structures and by the same formula. Of those, 95 had a guest, and 183 were drawn at random. It gave no result on 2 more. Our DFT code's whole resistance differed from SIESTA's by a median 1.3%, and by at most 20%.", "lab_check": "This method missed its lab check. As a share of what measured polycrystals show for each boundary crossed, which is itself uncertain by up to twofold, the median resistance of clean coincidence boundaries was about 90% in Al, 20% in Cu and 20% in Ni. Against less certain measurements it was about 50% in Au and 80% in Mo. Aluminium's coherent twin resisted 9 times as much as in its one measurement, in each of two programs. Earlier studies by this method missed too, as real boundaries in bulk metals resisted more than the calculated ones.", "results": {"r²SCAN": {"specific_resistance_fOhm_m2": 0.176, "conductance_per_fOhm_m2": 1.634, "perfect_crystal's_ballistic_conductance_per_fOhm_m2": {"lower grain": 2.27, "upper grain": 2.31}, "percent_of_channels_reflected": {"lower grain": 28.2, "upper grain": 29.3}, "percent_that_must_reflect_for_want_of_a_channel_at_the_same_wavevector_of_this_cell": {"lower grain": 2.0, "upper grain": 4.0}, "program's_estimate_of_the_k_sum's_error_in_the_conductance_percent": 0.7}, "PBEsol": {"specific_resistance_fOhm_m2": 0.182, "conductance_per_fOhm_m2": 1.612, "perfect_crystal's_ballistic_conductance_per_fOhm_m2": {"lower grain": 2.26, "upper grain": 2.3}, "percent_of_channels_reflected": {"lower grain": 28.8, "upper grain": 29.9}, "percent_that_must_reflect_for_want_of_a_channel_at_the_same_wavevector_of_this_cell": {"lower grain": 3.0, "upper grain": 4.0}, "program's_estimate_of_the_k_sum's_error_in_the_conductance_percent": 0.7}, "LAK": {"specific_resistance_fOhm_m2": 0.169, "conductance_per_fOhm_m2": 1.662, "perfect_crystal's_ballistic_conductance_per_fOhm_m2": {"lower grain": 2.3, "upper grain": 2.33}, "percent_of_channels_reflected": {"lower grain": 27.6, "upper grain": 28.7}, "percent_that_must_reflect_for_want_of_a_channel_at_the_same_wavevector_of_this_cell": {"lower grain": 2.0, "upper grain": 4.0}, "program's_estimate_of_the_k_sum's_error_in_the_conductance_percent": 0.6}}, "range_across_methods_as_percent_of_their_mean": 7.1, "resistivity_that_one_such_boundary_across_a_line_every_10_nm_would_add_uOhm_cm": {"r²SCAN": 1.76, "PBEsol": 1.82, "LAK": 1.69}, "copper_calculated_likewise": {"boundary": "Σ3 (552)/(112)[1-10] asymmetric tilt boundary", "specific_resistance_fOhm_m2": {"r²SCAN": 0.095, "PBEsol": 0.0944, "LAK": 0.0979}, "this_boundary's_over_that": {"r²SCAN": 1.9, "PBEsol": 1.9, "LAK": 1.7}}, "the_boundary": {"about": "In r²SCAN, for the clean boundary in the periodic bicrystal. A bond joins atoms within 3.24 Å. An atom is disturbed if its neighbours lie, as a root mean square, over a tenth of the shortest bond from their places in either grain.", "lattice_constants_A": [3.801, 3.801, 3.801], "energy_J_m2": 0.624, "excess_volume_A3_per_A2": 0.15, "repeat's_area_A2": 53.1, "the_boundary's_plane_is": "no mirror or glide plane", "disturbed_atoms_per_nm2": 24.5, "net_bonds_missing_per_nm2": 7.5, "shortest_distances_A": {"bicrystal": {"Rh–Rh": 2.57}, "bulk": {"Rh–Rh": 2.69}}}, "its_electrons": {"method": "r²SCAN", "percent_reflected_at_0.15_eV_below_the_Fermi_level_at_it_and_0.15_eV_above": [30, 29, 28], "least_and_most_Bader_charge_e": {"between_the_crystals": {"Rh": [-0.03, 0.03]}, "in_the_lower_crystal": {"Rh": 0.0}}}, "structure": {"repeat_in_the_plane_A": [[2.6874, 0.0, 0.0], [0.0, 19.7486, 0.0]], "lower_crystal": {"fills_the_heights_below_A": 5.846, "vectors_A": [[-2.6874, 0.0, 0.0], [0.0, -19.7486, 0.0], [1.3437, -5.8514, 0.2586]], "atoms_A": [["Rh", 2.016, 6.949, 9.079]]}, "atoms_between_A": [["Rh", 2.016, 17.907, 5.973], ["Rh", 0.672, 12.072, 6.233], ["Rh", 2.016, 6.214, 6.481], ["Rh", 0.672, 0.352, 6.751], ["Rh", 2.016, 14.269, 7.025], ["Rh", 0.672, 8.413, 7.267], ["Rh", 2.016, 2.547, 7.52], ["Rh", 0.672, 16.454, 7.807], ["Rh", 2.016, 10.609, 8.04], ["Rh", 0.672, 4.751, 8.286], ["Rh", 2.016, 18.642, 8.559], ["Rh", 0.672, 12.803, 8.822], ["Rh", 2.016, 6.949, 9.06], ["Rh", 0.672, 1.083, 9.328], ["Rh", 2.016, 14.996, 9.624], ["Rh", 0.672, 9.15, 9.848], ["Rh", 2.016, 3.286, 10.091], ["Rh", 0.672, 17.183, 10.403], ["Rh", 2.016, 11.347, 10.633], ["Rh", 0.672, 5.485, 10.866], ["Rh", 2.016, 19.359, 11.152], ["Rh", 0.672, 13.539, 11.424], ["Rh", 2.016, 7.683, 11.651], ["Rh", 0.672, 1.814, 11.882], ["Rh", 2.016, 15.732, 12.237], ["Rh", 0.672, 9.888, 12.434], ["Rh", 2.016, 4.004, 12.652], ["Rh", 0.672, 17.894, 13.023], ["Rh", 2.016, 12.108, 13.23], ["Rh", 0.672, 6.195, 13.433], ["Rh", 2.016, 0.311, 13.68], ["Rh", 0.672, 14.336, 14.046], ["Rh", 2.016, 8.394, 14.217], ["Rh", 0.672, 2.494, 14.445], ["Rh", 2.016, 16.629, 14.981], ["Rh", 0.672, 10.598, 15.001], ["Rh", 2.016, 4.673, 15.218], ["Rh", 2.016, 12.799, 15.789], ["Rh", 0.672, 0.102, 15.902], ["Rh", 0.672, 6.853, 16.001], ["Rh", 0.672, 15.009, 16.604], ["Rh", 2.016, 2.331, 16.724], ["Rh", 2.016, 9.042, 16.781], ["Rh", 0.672, 17.608, 17.288], ["Rh", 0.672, 4.541, 17.511], ["Rh", 0.672, 11.226, 17.565], ["Rh", 2.016, 0.095, 18.2], ["Rh", 2.016, 6.759, 18.302], ["Rh", 2.016, 13.411, 18.343], ["Rh", 0.672, 2.324, 19.031], ["Rh", 0.672, 8.962, 19.087], ["Rh", 0.672, 15.566, 19.116], ["Rh", 2.016, 17.727, 19.733], ["Rh", 2.016, 4.539, 19.822], ["Rh", 2.016, 11.152, 19.871], ["Rh", 0.672, 0.163, 20.567], ["Rh", 0.672, 6.743, 20.611], ["Rh", 0.672, 13.342, 20.65], ["Rh", 2.016, 2.355, 21.367], ["Rh", 2.016, 8.942, 21.397], ["Rh", 2.016, 15.541, 21.395], ["Rh", 0.672, 17.733, 22.11], ["Rh", 0.672, 4.549, 22.152], ["Rh", 0.672, 11.138, 22.177], ["Rh", 2.016, 0.168, 22.906], ["Rh", 2.016, 6.746, 22.937], ["Rh", 2.016, 13.334, 22.957], ["Rh", 0.672, 2.36, 23.7], ["Rh", 0.672, 15.534, 23.706], ["Rh", 0.672, 8.942, 23.721], ["Rh", 2.016, 17.725, 24.456], ["Rh", 2.016, 4.552, 24.478], ["Rh", 2.016, 11.14, 24.495], ["Rh", 0.672, 0.163, 25.241], ["Rh", 0.672, 6.744, 25.263], ["Rh", 0.672, 13.334, 25.272], ["Rh", 2.016, 8.94, 26.04], ["Rh", 2.016, 15.529, 26.033], ["Rh", 2.016, 2.354, 26.026], ["Rh", 0.672, 11.135, 26.819], ["Rh", 0.672, 17.719, 26.799], ["Rh", 0.672, 4.548, 26.81], ["Rh", 2.016, 13.331, 27.594], ["Rh", 2.016, 0.16, 27.58], ["Rh", 2.016, 6.741, 27.59], ["Rh", 0.672, 15.527, 28.358], ["Rh", 0.672, 2.355, 28.353], ["Rh", 0.672, 8.939, 28.359]], "upper_crystal": {"fills_the_heights_above_A": 28.751, "vectors_A": [[2.6874, 0.0, 0.0], [0.0, 6.5829, 0.0], [-1.3437, 2.1943, 0.7758]], "atoms_A": [["Rh", 0.672, 6.748, 25.26]]}}, "run_times": ["r²SCAN relaxation between two leads, in our DFT code (142 atoms): 32 s on one H100.", "r²SCAN transmission in our DFT code (203 atoms): 180 s on one H100.", "PBEsol transmission in our DFT code (203 atoms): 143 s on one H100.", "LAK transmission in our DFT code (203 atoms): 177 s on one H100."]}